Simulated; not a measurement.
{"formula": "SiC", "space_group": "F-43m", "property": "point defect", "of": {"defect": "Mo on Si's site"}, "method": {"name": "r²SCAN supercell at one k-point, searched from several starting structures in PBEsol, corrected for its size, and set against HSE06's band edges, with the energies of the states that are stable or nearly so from a larger supercell of 144 atoms", "program": "VASP 6.6.1, with our DFT code for the band edges and the permittivity, and pydefect 0.10.1 for the correction", "known_error": "Twenty-nine levels of Ti to Cu, nearly all in tetrahedral semiconductors, were 0.2 eV from measured ones on average, but both in gaps of over 3.5 eV were 0.8 too high; formation energies were 0.5 eV off for Schottky and Frenkel pairs, nearly all in halides, and a like calculation of neutral oxygen vacancies was 0.8 eV off; those tests had no larger supercell and no 4d or 5d guest."}, "notes": ["Where Mo has a partly filled d or f shell, its levels are less sure, since r²SCAN misplaces such a shell.", "The remaining notes are on the crystal's structure and ground state.", "The gap in r²SCAN is typically 20 to 30% too narrow, by our tests."], "caution": "Some of these results are doubtful; see the notes after them.", "values": {"host_band_gap_eV": 2.23, "stable_charges": [2, 1, 0], "transition_levels": [{"charges": "+2/+1", "above_valence_band_eV": 0.89, "below_conduction_band_eV": 1.34}, {"charges": "+1/0", "above_valence_band_eV": 1.45, "below_conduction_band_eV": 0.78}], "formation_energy_with_fermi_level_at_valence_band_top_eV": {"+2": 1.28, "+1": 2.18, "0": 3.63, "-1": 6.52}, "formation_energy_with_fermi_level_in_mid_gap_eV": 3.29, "growth_for_these_energies": {"favours_the_defect": "most", "chemical_potentials_from_elements_at_0_K_eV": {"Mo": -0.29, "Si": -0.57}, "in_equilibrium_with": ["solid MoC from the Materials Project"]}, "unpaired_electrons": {"+2": 0, "+1": 1, "0": 2}, "capture_of_a_carrier": {"charge_before": 2, "captures": "electron", "zero_phonon_line_eV": 1.34, "relaxation_energy_eV": 0.33, "mean_phonon_energy_meV": 96, "huang_rhys_factor": 3.4, "classical_barrier_to_nonradiative_capture_eV": 0.78, "emission_peak_if_radiative_eV": 1.01, "emission_width_at_300_K_eV": 0.43}}, "structure": {"cell": {"a": 4.356}, "sites": [["Si", "4a", 0, 0, 0], ["C", "4c", 0.25, 0.25, 0.25]], "relaxed_in": "r²SCAN", "starting_structure": "a measured one from the Crystallography Open Database"}, "ground_state": {"method": "r²SCAN", "program": "our DFT code", "energy_above_hull_meV_per_atom": 0, "magnetic_order": "none"}, "notes_on_the_results": {"notes": ["Charges from +2 to −2 were calculated, in a supercell of 72 atoms whose images lie 9.7 Å apart. There, at one mean-value k-point, away from Γ, VASP relaxed 19 defect structures with PBEsol, and then, with r²SCAN, the best at each charge that the defect held. A relaxation stops, often at its first step in the second functional, once it is predicted to gain under 4 meV more in the first or 8 meV in the second, and that gain is counted. One that runs out of steps may have up to 50 meV left. The size correction (after Kumagai and Oba) uses a static permittivity of 9.8.", "Aligned by the mean electrostatic potential, HSE06's valence-band top lies 0.50 eV below r²SCAN's, and its conduction-band bottom 0.01 eV above r²SCAN's, whose gap is 1.72 eV with the supercell's settings. Unless it is said below, a deep level stays put while those edges move, so its depth changes by that edge's shift.", "With r²SCAN, VASP also relaxed the states that are stable or nearly so in a larger supercell, of 144 atoms whose images lie 12.7 Å apart, and corrected them likewise. That changed their energies by −0.10 eV at +2, −0.01 eV at +1 and +0.02 eV at 0. The results include those changes, while the structures, the relaxation that follows a capture and any other state's energy are the first cell's. Counting from the valence-band top, the first cell alone gave (+2/+1) at 0.80 eV; (+1/0) at 1.42 eV.", "At a charge of +2, it has 4 C at 1.95 Å, where Si had 4 C at 1.89 Å. At a charge of +1, with one unpaired electron and 83% of the atoms' spin on one Mo, it has 4 C at 2.00 Å, where Si had 4 C at 1.89 Å. At a charge of 0, with two unpaired electrons and 86% of the atoms' spin on one Mo, it has 4 C at 2.04 Å, where Si had 4 C at 1.89 Å.", "At a charge of +2 the defect can capture an electron from the conduction-band bottom, which frees 1.34 eV. The atoms then move, by 0.6 amu^½ Å in mass-weighted distance, and give 0.33 eV to phonons, so the emission peaks at 1.01 eV. Of that relaxation, 0.11 eV is the correction for the cell's size, mostly for the ions' polarisation beyond it. The motion and its forces are only those within the cell. By the forces that set off that motion, the phonons' mean energy is 96 meV, and so the Huang–Rhys factor is 3.4. That makes the band 0.42 eV wide at half its height in the cold, and 0.43 eV at 300 K. The two states' parabolas cross 0.78 eV up, which is the classical barrier to capture without light. Any error in HSE06's gap passes into these energies. Stiff modes rule the phonons' mean energy, so the Huang–Rhys factor is a lower bound. This isn't the light of a transition within Mo's own d or f shells, which wasn't calculated. In our tests in GaN, this method's emission peaks were 0.15 to 0.9 eV too low.", "With the Fermi level at the valence-band top, the formation energy is 9.85 eV at a charge of −2. By these runs that charge is never stable, and in a larger cell the defect may not keep it.", "At a charge of −1, where it isn't stable, the last carriers may be the band's own, which only so small a cell holds near the defect. Each charge's spin was chosen at a k-point that splits degenerate levels, and in PBEsol unless another came close there, so a higher one may be the true one. Only the nearest neighbours are listed, so longer bonds may be left out.", "The functionals r²SCAN, HSE06 and DD-RSH-CAM agree that this defect can turn positive (a donor level), and that it is stable at a charge of +2, +1 and 0. A level counts here however deep it is, and needn't dope the crystal. Of the levels that can be compared, (+1/0) differs most: r²SCAN, HSE06 and DD-RSH-CAM put it 65%, 58% and 54% of the way up their gaps, and differ by 11% of the gap. These results aren't independent: each hybrid starts from r²SCAN's structures and spins and tries no other charge, and r²SCAN takes HSE06's band edges.", "Across a series of dopants on Si's site in this crystal, r²SCAN, HSE06 and DD-RSH-CAM mostly agree on the trend of the levels that all three give as values. Among 16 dopants, 63 pairs of those levels have the same charges and lie at least 5% of the gap apart in some functional, and all three put 58 of these pairs in the same order. That leaves out any level that one of them doesn't settle, on which they may agree less. On whether a dopant can turn positive, negative, both or neither anywhere in the gap, they agree for 14 of the 20 whose stable charges all three give."]}, "run_times": {"this_property": ["Our DFT code, r²SCAN single point (2 atoms, 432 k-points): 3 s on 4 vCPUs (AMD EPYC).", "Our DFT code, HSE06 single point with band energies (2 atoms, 432 k-points, bands at 1 k-point): 4 s on 16 vCPUs (AMD EPYC).", "Our DFT code, r²SCAN single point with band energies (2 atoms, 10×10×10 k-mesh, bands at 4 k-points): 3 s on 4 vCPUs (AMD EPYC).", "Our DFT code, r²SCAN DFPT Γ-point phonons, permittivity and Born charges with their ground state (2 atoms, 432 k-points, further k-points of its own for the field's response): 5 s on 4 vCPUs (AMD EPYC).", "pydefect, finite-size charge corrections, 23 runs: 2 to 3 s each on 4 vCPUs, summing to 49 s.", "Its runs, timed or not, include those on the perfect crystal, and any on an element, but not those behind its hull of competing phases."]}}